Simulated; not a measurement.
{"material": "amorphous SiO₂/largely crystalline HfO₂ with an oxide layer of 50% Dy and 50% Ra", "family": "dipole layers between amorphous silica and largely crystalline hafnia", "design": {"dopant": "Dy", "codopant": "Ra", "share": 50}, "added_cations_1e14_per_cm2": {"Dy": 3.63, "Ra": 3.63}, "method": "Learned potentials made this structure. NEP89 quenched the two films, and PET-MAD relaxed them, and then, with every mass set to 25 u, melted the middle of the stack at 5000 K, held it at 3200 K for 4.5 ps, cooled it to 1400 K in 9 ps and then to 100 K, and relaxed it. r²SCAN in our DFT code at 500 eV (PAW, Γ point, dipole correction) then relaxed it for up to 12 steps, towards 0.12 eV/Å. Atoms tagged 0 stayed where the potentials put them, and those tagged 2 moved as one body. The undoped stacks' and crystalline oxides' values were calculated beforehand in our DFT code, with the same PAW files. A threshold shift is the vacuum step of a blank, which is the same stack with a layer of HfO₂, less this stack's. The learned potential is poor for open 4f shells, so it melted Y in place of Dy, and only the DFT relaxation tells the two apart. There Dy is trivalent, with its 4f electrons held in the core, so their levels are left out of the gap.", "check_against_measurements": "This method missed its check: for six elements, differences between mean shifts were 0.32 V off, where 0.25 was allowed and predicting no change gives 0.44. That supports a large change's direction, and not its size. The other quantities are unchecked. Measured with Dy alone, in other stacks: about −0.25 V from a 1 nm cap, of which an unknown share reached the interface (Van Elshocht et al., Journal of Vacuum Science and Technology B 27, 209, 2009). No measured shift was compared for Ra.", "limits": "There is no silicon channel, gate metal or fixed charge, and the layer was put at the interface by hand. The potentials have no explicit long-range electrostatics. PET-MAD's energies favour large dipoles more than r²SCAN's do, so it probably exaggerates differences between layers. The slab's free faces can set its gap. The melt's height is fixed by an assumed volume for each oxide, which the added thickness mostly repeats.", "note": "This is one small glass. Its step scatters from glass to glass by 0.6 to 1.2 V, depending on the layer, so only the mean of many is a prediction. A state's shares are as our DFT code divides it among the atoms, and another division would give other shares.", "caution": "Some of these results are doubtful; see the notes after them.", "zero_of_the_shifts": "The blank only adds HfO₂ to HfO₂, which should shift nothing, yet its vacuum step lies 0.26 ± 0.05 V from that of the stack with no layer, for an unknown cause. So the zero of these shifts is unsure by about that much, and those from the blank were mostly more negative than the measured ones.", "threshold_shift_of_all_cells_V": {"mean": -0.805, "standard_error": 0.084, "cells": 126, "mean_from_the_stack_with_no_layer": -0.534}, "r2SCAN": {"vacuum_step_hafnia_less_silica_eV": -0.232, "slab_gap_eV": 3.661, "highest_filled_state_shares": {"O": 0.94, "Si": 0.0, "Hf": 0.02, "Dy": 0.02, "Ra": 0.03}, "lowest_empty_state_shares": {"O": 0.66, "Si": 0.12, "Hf": 0.04, "Dy": 0.02, "Ra": 0.16}, "threshold_shift_V": -1.157, "largest_force_left_eV_per_angstrom": 0.537, "dopants": {"Dy": {"effective_coordination_number": 5.83, "oxygen_bond_angstrom": 2.274, "share_of_its_oxygens_on_Si": 0.17, "share_of_its_oxygens_on_Hf": 0.89}, "Ra": {"effective_coordination_number": 5.16, "oxygen_bond_angstrom": 2.732, "share_of_its_oxygens_on_Si": 0.11, "share_of_its_oxygens_on_Hf": 0.89}}, "Si_O_Si_bridges": 46, "oxygens_on_one_Si": 4, "O_O_bonds": 0}, "structure_from_the_learned_potentials": {"cell_angstrom": [10.5, 10.5, 29.0], "elements": "O O O Si O O Si Si O O O O O O Si O O Si Si O O O Si O O Si Si Si Si O O O Si Si O O O O O O O O O Si O Si O O O O O O Si Si Si O Si O Si O Si O O Si O Si Si O O O O O O O Hf O O O Hf O O O Hf O O O O Hf Hf Hf O Hf Hf Hf O Hf Hf O Hf O Hf Hf O O O Hf Hf O O O O O Hf O O O Hf O O O Hf Hf O Hf O Hf Hf O O O O O O O O O Hf O O O O O O O O Dy O Ra O Ra Dy Dy O O O O Ra Ra Dy O O O", "tags": "001010111011001110000110000011110101011110001100110011000111111100001100212122211211121222112121112111212212211112122212222121111112221122221212111111111111111111", "positions_angstrom": [[1.993, 1.491, 8.602], [4.124, 2.274, 7.205], [10.163, 8.992, 12.206], [9.264, 4.665, 5.68], [8.796, 9.348, 10.017], [5.684, 2.677, 5.173], [4.668, 10.036, 9.22], [2.621, 3.887, 10.929], [7.883, 1.217, 9.851], [8.797, 4.752, 7.235], [7.472, 8.32, 12.008], [0.647, 5.593, 9.075], [2.145, 7.383, 7.665], [10.11, 0.345, 8.357], [7.356, 5.388, 10.504], [0.379, 6.554, 12.46], [3.302, 3.666, 9.456], [0.971, 0.713, 7.594], [4.201, 2.12, 5.599], [4.209, 0.537, 5.237], [8.827, 8.846, 5.69], [3.244, 2.507, 11.687], [8.627, 0.045, 8.934], [0.707, 1.694, 6.312], [6.186, 9.282, 5.67], [2.077, 8.446, 6.432], [9.853, 7.606, 6.0], [4.667, 9.713, 6.058], [4.385, 1.416, 11.366], [4.791, 8.07, 11.858], [5.711, 6.105, 14.195], [6.835, 4.502, 9.224], [0.854, 7.152, 8.63], [7.52, 3.86, 13.001], [7.365, 2.613, 7.304], [0.925, 3.804, 10.836], [4.688, 10.034, 7.646], [3.419, 9.206, 9.895], [2.265, 8.398, 12.227], [0.858, 7.959, 10.046], [3.89, 0.041, 12.141], [10.065, 7.369, 7.626], [2.804, 2.816, 5.026], [7.881, 3.848, 8.222], [4.517, 1.049, 9.779], [7.537, 1.463, 11.426], [1.689, 9.894, 7.037], [1.978, 3.761, 7.303], [8.985, 5.467, 10.603], [6.538, 6.758, 10.228], [3.549, 8.567, 5.757], [7.71, 10.076, 7.693], [3.526, 9.097, 11.502], [10.231, 4.55, 9.921], [2.926, 2.761, 8.172], [8.186, 3.61, 5.007], [1.425, 3.113, 5.918], [5.973, 9.34, 9.951], [8.7, 9.319, 11.63], [8.188, 0.225, 12.258], [6.22, 8.113, 11.0], [8.602, 4.689, 13.916], [5.952, 1.697, 11.755], [0.749, 7.851, 11.678], [9.304, 6.249, 5.264], [7.235, 2.443, 5.682], [7.643, 9.903, 6.083], [7.726, 0.898, 5.391], [9.257, 3.444, 9.182], [3.139, 5.117, 11.78], [0.268, 4.088, 5.347], [0.856, 7.983, 5.449], [8.248, 4.818, 23.94], [1.539, 4.842, 20.083], [1.704, 3.065, 23.564], [8.301, 2.693, 12.176], [8.246, 1.319, 23.936], [0.232, 10.066, 22.179], [9.619, 8.316, 22.465], [9.218, 10.211, 18.065], [6.335, 3.348, 19.176], [0.23, 3.068, 22.177], [7.233, 5.601, 15.189], [9.463, 1.309, 20.319], [1.472, 9.894, 18.422], [2.955, 10.073, 21.981], [1.67, 1.308, 20.04], [1.704, 10.066, 23.566], [1.705, 6.565, 23.56], [6.955, 6.566, 23.568], [6.426, 4.511, 16.637], [5.3, 1.535, 18.608], [4.37, 8.318, 22.462], [2.952, 10.183, 19.799], [2.999, 8.318, 23.932], [8.325, 9.992, 19.884], [8.063, 6.731, 19.842], [5.736, 1.667, 16.585], [6.951, 3.066, 23.565], [3.638, 8.314, 20.278], [8.13, 2.901, 19.84], [5.133, 4.79, 18.261], [0.556, 1.317, 23.992], [6.468, 6.086, 18.931], [2.999, 4.816, 23.931], [9.618, 1.316, 22.465], [2.601, 3.124, 19.839], [5.807, 8.32, 23.993], [5.48, 3.065, 22.174], [3.95, 3.017, 18.279], [4.201, 1.329, 20.349], [3.946, 6.48, 18.104], [2.512, 6.405, 16.418], [2.957, 6.568, 21.976], [8.324, 7.154, 15.484], [5.483, 6.568, 22.178], [4.366, 1.316, 22.465], [0.558, 4.819, 23.99], [2.099, 5.836, 14.479], [8.206, 10.067, 21.981], [6.954, 10.066, 23.565], [9.616, 4.817, 22.465], [8.249, 8.316, 23.938], [4.914, 3.173, 15.523], [0.558, 8.314, 23.991], [2.834, 6.445, 19.842], [0.316, 1.275, 18.419], [7.031, 8.542, 19.592], [0.934, 7.987, 15.924], [3.472, 2.182, 14.747], [3.703, 7.742, 15.538], [8.205, 6.566, 21.982], [0.233, 6.566, 22.171], [5.806, 4.816, 23.989], [7.053, 0.978, 19.373], [9.012, 4.76, 20.224], [4.37, 4.816, 22.46], [5.804, 1.316, 23.991], [2.952, 3.062, 21.977], [2.997, 1.318, 23.94], [4.119, 4.84, 20.229], [8.202, 3.07, 21.981], [1.48, 6.767, 18.326], [5.485, 10.067, 22.172], [3.82, 4.694, 16.278], [10.46, 8.319, 17.852], [1.314, 3.02, 18.245], [5.878, 8.263, 17.296], [6.477, 3.322, 14.128], [2.59, 10.252, 15.766], [10.351, 6.612, 14.648], [3.78, 6.503, 13.408], [0.422, 5.162, 16.231], [0.435, 1.201, 16.374], [9.183, 2.793, 18.136], [9.142, 6.626, 18.221], [1.268, 3.369, 14.449], [8.367, 1.504, 15.966], [0.024, 4.831, 18.368], [9.543, 8.333, 20.316], [4.232, 10.323, 18.197], [6.783, 4.768, 11.878]]}, "structure_after_r2SCAN": {"cell_angstrom": [10.5, 10.5, 29.0], "elements": "O O O Si O O Si Si O O O O O O Si O O Si Si O O O Si O O Si Si Si Si O O O Si Si O O O O O O O O O Si O Si O O O O O O Si Si Si O Si O Si O Si O O Si O Si Si O O O O O O O Hf O O O Hf O O O Hf O O O O Hf Hf Hf O Hf Hf Hf O Hf Hf O Hf O Hf Hf O O O Hf Hf O O O O O Hf O O O Hf O O O Hf Hf O Hf O Hf Hf O O O O O O O O O Hf O O O O O O O O Dy O Ra O Ra Dy Dy O O O O Ra Ra Dy O O O", "tags": "001010111011001110000110000011110101011110001100110011000111111100001100212122211211121222112121112111212212211112122212222121111112221122221212111111111111111111", "positions_angstrom": [[1.993, 1.491, 8.602], [4.124, 2.274, 7.205], [10.167, 9.032, 12.184], [9.264, 4.665, 5.68], [8.786, 9.357, 10.006], [5.684, 2.677, 5.173], [4.656, 9.974, 9.23], [2.64, 3.821, 10.924], [7.862, 1.23, 9.819], [8.797, 4.752, 7.235], [7.467, 8.37, 12.027], [0.627, 5.624, 9.128], [2.145, 7.383, 7.665], [10.11, 0.345, 8.357], [7.31, 5.38, 10.522], [0.252, 6.531, 12.03], [3.325, 3.629, 9.45], [0.971, 0.713, 7.594], [4.201, 2.12, 5.599], [4.209, 0.537, 5.237], [8.827, 8.846, 5.69], [3.16, 2.39, 11.668], [8.622, 0.057, 8.933], [0.707, 1.694, 6.312], [6.186, 9.282, 5.67], [2.077, 8.446, 6.432], [9.853, 7.606, 6.0], [4.667, 9.713, 6.058], [4.314, 1.297, 11.378], [4.814, 7.925, 11.87], [6.055, 6.271, 14.655], [6.824, 4.478, 9.23], [0.854, 7.152, 8.63], [7.327, 3.885, 13.023], [7.365, 2.613, 7.304], [0.939, 3.777, 10.821], [4.688, 10.034, 7.646], [3.468, 9.047, 9.868], [2.202, 8.373, 12.154], [0.846, 8.119, 9.919], [3.87, -0.108, 12.11], [10.065, 7.369, 7.626], [2.804, 2.816, 5.026], [7.881, 3.848, 8.222], [4.423, 0.974, 9.776], [7.477, 1.488, 11.387], [1.689, 9.894, 7.037], [1.978, 3.761, 7.303], [8.928, 5.374, 10.635], [6.616, 6.796, 10.177], [3.549, 8.567, 5.757], [7.71, 10.076, 7.693], [3.546, 8.927, 11.488], [10.226, 4.542, 9.959], [2.926, 2.761, 8.172], [8.186, 3.61, 5.007], [1.425, 3.113, 5.918], [5.98, 9.332, 9.974], [8.697, 9.351, 11.612], [8.224, 0.287, 12.226], [6.222, 8.095, 11.015], [8.439, 4.633, 13.966], [5.89, 1.561, 11.719], [0.734, 7.918, 11.532], [9.304, 6.249, 5.264], [7.235, 2.443, 5.682], [7.643, 9.903, 6.083], [7.726, 0.898, 5.391], [9.279, 3.447, 9.152], [3.283, 5.018, 11.704], [0.268, 4.088, 5.347], [0.856, 7.983, 5.449], [7.993, 4.295, 23.543], [1.302, 4.256, 19.667], [1.449, 2.542, 23.167], [8.13, 2.806, 12.062], [7.991, 0.795, 23.539], [-0.022, 9.543, 21.782], [9.364, 7.792, 22.068], [9.043, 9.743, 17.649], [6.14, 2.814, 19.034], [-0.024, 2.544, 21.78], [7.531, 5.565, 15.588], [9.297, 0.792, 19.943], [1.219, 9.401, 17.979], [2.701, 9.55, 21.584], [1.436, 0.851, 19.574], [1.45, 9.543, 23.169], [1.45, 6.041, 23.163], [6.701, 6.042, 23.171], [6.266, 4.25, 16.583], [5.19, 1.043, 18.226], [4.116, 7.795, 22.065], [2.676, 9.698, 19.341], [2.744, 7.795, 23.535], [8.193, 9.497, 19.468], [7.895, 6.24, 19.48], [5.897, 1.198, 16.361], [6.697, 2.542, 23.168], [3.365, 7.795, 19.791], [8.0, 2.354, 19.457], [5.102, 4.332, 18.206], [0.301, 0.794, 23.595], [6.081, 5.715, 19.101], [2.744, 4.292, 23.534], [9.364, 0.793, 22.068], [2.453, 2.594, 19.364], [5.553, 7.796, 23.596], [5.226, 2.542, 21.777], [3.916, 2.616, 17.687], [3.935, 0.895, 19.919], [3.578, 5.697, 17.707], [2.195, 5.966, 16.051], [2.702, 6.044, 21.579], [8.666, 7.206, 15.473], [5.228, 6.044, 21.781], [4.111, 0.792, 22.068], [0.303, 4.296, 23.593], [1.889, 5.602, 14.036], [7.952, 9.543, 21.584], [6.699, 9.543, 23.168], [9.362, 4.293, 22.068], [7.994, 7.793, 23.541], [4.865, 2.741, 15.411], [0.303, 7.79, 23.594], [2.509, 5.919, 19.445], [0.122, 0.786, 17.907], [6.964, 8.054, 19.051], [0.869, 7.568, 15.566], [3.59, 1.591, 14.607], [3.524, 7.284, 15.281], [7.95, 6.043, 21.585], [-0.022, 6.042, 21.774], [5.552, 4.293, 23.592], [6.863, 0.458, 19.123], [8.848, 4.263, 19.838], [4.115, 4.293, 22.063], [5.55, 0.792, 23.594], [2.697, 2.538, 21.58], [2.743, 0.794, 23.543], [3.829, 4.277, 19.92], [7.948, 2.546, 21.584], [1.109, 6.319, 18.032], [5.23, 9.544, 21.775], [3.651, 4.372, 15.309], [10.072, 7.76, 17.254], [1.23, 2.535, 17.711], [5.345, 7.744, 17.136], [6.23, 3.188, 13.941], [2.446, 9.75, 15.324], [10.327, 6.265, 14.145], [4.053, 5.886, 13.615], [0.331, 4.831, 15.902], [0.219, 0.699, 15.891], [9.048, 2.305, 17.759], [8.634, 5.912, 17.636], [1.361, 2.864, 14.383], [8.194, 0.408, 15.372], [-0.168, 4.264, 17.976], [9.349, 7.762, 19.902], [3.99, 9.919, 17.8], [6.653, 4.904, 11.926]]}, "notes_on_the_results": {"known_limit": "Where our DFT code holds a lanthanide's 4f shell in the core, it uses pslibrary's PAW files with an added f projector. That projector was set by agreement with VASP, so a repeat in VASP isn't wholly independent. "}, "run_times": ["melt and quench of 2 cells with the learned potential PET-MAD, 64 runs (162 atoms): 3,016 to 5,166 s each on 4 vCPUs (AMD EPYC, Intel Xeon).", "r²SCAN relaxation in our DFT code, 126 runs (162 atoms): 286 to 3,027 s each on 16 vCPUs (AMD EPYC, Intel Xeon).", "HSE06 single point in our DFT code, 4 runs (162 atoms): 567 to 840 s each on 16 vCPUs (AMD EPYC)."]}